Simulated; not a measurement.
{"formula": "SrH4P2O6", "space_group": "P-1", "property": "dielectric response", "method": {"name": "r²SCAN perturbation theory for the field, and r²SCAN+rVV10 finite displacements for the vibrations, at 0 K", "program": "dft"}, "notes": ["Harmonic stretches of bonds to H lie several per cent above the real ones.", "Any group that turns in the real crystal, and would add to the static permittivity, is held here in one orientation.", "The indices and the reflectance, at normal incidence, hold well below the gap and above the vibrations, and the polarisability is by Clausius and Mossotti's relation. A single permittivity is a mean over directions, and the single index and the reflectance follow from the mean electronic permittivity. The principal indices are listed lowest first, and the birefringence is their spread.", "Tensors have x along a and y in the plane of a and b, and a Born tensor is that of the atom at its site's listed position, with a row for each direction of the field. An element's sites are numbered in the structure's order.", "The listed frequencies are harmonic, at Γ and transverse, with each degenerate set given once. Stability away from Γ wasn't calculated.", "The remaining notes are on the crystal's structure and ground state.", "The gap in r²SCAN+rVV10 is typically 20 to 30% too narrow, by our tests."], "values": {"static_permittivity": 5.29, "electronic_permittivity": 2.52, "ionic_permittivity": 2.77, "refractive_index": 1.59, "principal_refractive_indices": [1.548, 1.599, 1.612], "birefringence": 0.064, "reflectance_below_the_gap": 0.051, "electronic_polarisability_Å3_per_formula_unit": 11.7, "static_permittivity_tensor": [[5.31, 0, -0.14], [0, 5.47, -0.08], [-0.14, -0.08, 5.08]], "electronic_permittivity_tensor": [[2.49, 0, -0.08], [0, 2.59, 0.02], [-0.08, 0.02, 2.47]], "born_charges_e": [{"site": "Sr", "mean": 2.56, "tensor": [[2.64, -0.06, -0.06], [-0.08, 2.69, 0.04], [-0.05, 0.05, 2.37]]}, {"site": "H1", "mean": -0.22, "tensor": [[-0.16, -0.03, 0.04], [-0.04, -0.21, -0.01], [0.05, -0.01, -0.29]]}, {"site": "H2", "mean": 0.72, "tensor": [[0.53, -0.22, -0.22], [-0.29, 0.77, 0.43], [-0.27, 0.39, 0.87]]}, {"site": "H3", "mean": -0.24, "tensor": [[-0.19, -0.04, 0.06], [-0.02, -0.29, 0.06], [0.03, 0.06, -0.24]]}, {"site": "H4", "mean": 0.75, "tensor": [[0.46, 0.43, -0.13], [0.38, 1.3, -0.28], [-0.14, -0.31, 0.5]]}, {"site": "P1", "mean": 2.76, "tensor": [[3.05, 0.1, -0.22], [0.24, 3.16, -0.04], [-0.26, -0.05, 2.08]]}, {"site": "P2", "mean": 2.77, "tensor": [[2.72, -0.28, 0.04], [-0.31, 2.79, 0.46], [0.15, 0.52, 2.79]]}, {"site": "O1", "mean": -1.56, "tensor": [[-1.23, -0.15, 0.16], [-0.14, -2.25, 0.4], [0.13, 0.31, -1.21]]}, {"site": "O2", "mean": -1.56, "tensor": [[-1.56, 0.4, 0.41], [0.36, -1.85, -0.29], [0.37, -0.24, -1.27]]}, {"site": "O3", "mean": -1.32, "tensor": [[-1.18, -0.14, -0.19], [-0.17, -1.31, -0.52], [-0.35, -0.52, -1.48]]}, {"site": "O4", "mean": -1.67, "tensor": [[-1.63, 0.34, -0.15], [0.44, -1.99, 0.1], [-0.08, 0.03, -1.39]]}, {"site": "O5", "mean": -1.45, "tensor": [[-1.94, -0.41, -0.26], [-0.52, -1.44, 0.08], [-0.11, 0.16, -0.96]]}, {"site": "O6", "mean": -1.54, "tensor": [[-1.51, 0.07, 0.51], [0.16, -1.36, -0.44], [0.53, -0.38, -1.76]]}], "infrared_active_frequencies_cm-1": [101, 117, 131, 150, 153, 160, 166, 189, 204, 219, 229, 257, 423, 453, 465, 473, 536, 550, 722, 852, 883, 912, 999, 1007, 1021, 1032, 1050, 1095, 1128, 1162, 1177, 1258, 2481, 2492, 3029, 3256], "permittivity_that_each_adds": [0.29, 0.09, 0.05, 0.14, 0.22, 0.27, 0.26, 0.02, 0.21, 0.25, 0.14, 0.04, 0.0, 0.06, 0.05, 0.04, 0.11, 0.04, 0.07, 0.02, 0.05, 0.03, 0.01, 0.01, 0.01, 0.01, 0.04, 0.04, 0.01, 0.09, 0.03, 0.02, 0.0, 0.0, 0.03, 0.02], "other_optical_frequencies_cm-1": [78, 97, 104, 115, 123, 137, 144, 145, 164, 173, 186, 196, 217, 236, 247, 433, 434, 455, 463, 537, 560, 758, 833, 888, 930, 1005, 1010, 1015, 1027, 1037, 1094, 1136, 1191, 1220, 1256, 2486, 2497, 3034, 3204], "highest_polar_longitudinal_frequency_cm-1": 3303}, "structure": {"cell": {"a": 5.801, "b": 7.171, "c": 7.777, "alpha": 96.42, "beta": 104.84, "gamma": 107.02}, "sites": [["Sr", "2i", 0.1649, 0.2872, 0.4588], ["H", "2i", 0.0895, 0.7305, 0.0809], ["H", "2i", 0.2668, 0.0328, 0.942], ["H", "2i", 0.3481, 0.6045, 0.9469], ["H", "2i", 0.4397, 0.0503, 0.7099], ["P", "2i", 0.1735, 0.7623, 0.2708], ["P", "2i", 0.4511, 0.7259, 0.8377], ["O", "2i", 0.0736, 0.5717, 0.3326], ["O", "2i", 0.0978, 0.928, 0.3506], ["O", "2i", 0.275, 0.1395, 0.0386], ["O", "2i", 0.2891, 0.8567, 0.7847], ["O", "2i", 0.4734, 0.82, 0.3193], ["O", "2i", 0.4862, 0.6018, 0.6842]], "relaxed_in": "r²SCAN+rVV10", "starting_structure": "a measured one from the Crystallography Open Database"}, "ground_state": {"method": "r²SCAN+rVV10", "program": "dft", "energy_above_hull_meV_per_atom": 5, "magnetic_order": "none"}, "notes_on_the_results": {"notes": ["Light that passes straight through the layers has indices of 1.577 and 1.611, which differ by 0.034.", "For a field straight across the layers the static permittivity is 5.08. Of the 2.77 that the ions add to the mean permittivity, 0.29 comes from the vibration at 101 cm⁻¹ (kinetic energy 65% O, 17% Sr and 14% P), 0.27 from that at 160 cm⁻¹ (47% Sr, 32% O and 19% P) and 0.26 from that at 166 cm⁻¹ (81% O). The polar vibrations' mean frequency, weighted by what each adds and taken over inverse squares, is 176 cm⁻¹.", "The lowest optical vibration's kinetic energy is 74% O and 20% P, and the highest one's 94% H.", "The structure's symmetry forbids piezoelectricity."], "on_the_method": {"known_error": "In our tests against measurements, in r²SCAN, electronic permittivities of main-group and closed-shell compounds were typically 4% too high (65 crystals), and static ones under 20 were 4% off (85, mostly measured at room temperature), but no tested crystal was molecular or hydrogen-bonded."}}, "run_times": {"this_property": ["r²SCAN+rVV10 finite-difference Γ-point phonons with their ground state (26 atoms, 36 k-points): 4.5 min on 16 vCPUs (AMD EPYC).", "r²SCAN DFPT permittivity and Born charges with their ground state (26 atoms, 36 k-points, further k-points of its own for the field's response): 13 s on 16 vCPUs (AMD EPYC).", "Together these used 76 vCPU-minutes."]}}